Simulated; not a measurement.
{"material": "Im-3m Cr(100) on P3₁21 Te(10-10)", "family": "metals on semiconductors and insulators", "design": {"substrate": "Te", "film": "Cr", "fit": 1}, "method": "One abrupt interface between two stoichiometric slabs in vacuum, at 0 K, with the film strained to the substrate. Indices are on the axes of each space group's standard setting. Each crystal was relaxed beforehand in r²SCAN+rVV10 in VASP. The learned potential PET-MAD ranked its faces and endings, and with D3 chose the arrangement, and but for magnetic metals and some other magnets set the film's thinning and inner displacements and each slab's far face, which DFT holds as they are. r²SCAN+rVV10 in our DFT code (PAW, 480 eV, dipole correction) relaxed up to 6 Å on each side of the interface, and the same atoms of each slab alone, for up to three pairs of endings. The values are those of the pair with the highest work of separation less the cost of its two cuts, which is the potential's less what the bare slabs gain in DFT. Band edges are those of the unstrained bulk crystals in HSE06, plus any spin–orbit shift from r²SCAN in VASP, lined up by the atoms' potentials in each slab's middle, and followed to the interface along any field there.", "check_against_measurements": {"summary": "The barriers were compared with published measurements on 249 pairs, whatever face was measured and with a pair's two barriers related by its measured gap, and were 0.45 eV off for electrons and 0.53 for holes (root mean square), with the largest misses on wide gaps. Their differences between two substrates under one metal beat predicting none, though for electrons only narrowly without the gaps of over 5 eV, but those between two metals on one substrate didn't: they were 0.44 eV off against 0.38, though 70% of those measured at 0.2 eV or more had the right sign. The works were compared with those of 62 pairs, mostly from liquid drops on ceramics or glass and then raised by 28% (the median by which the solid metals' calculated surface energies exceed their liquids' measured surface tensions), and were 0.76 J/m² too high on average, most of all on nitrides, SiC and diamond, and their differences were worse than predicting none (1.04 against 0.54 J/m²). The dipole is unchecked. Where two metals' barriers were calculated to differ by 0.65 eV or more, the measured difference was typically a third of that, so a ranking of metals is the calculation's, and may not hold in real contacts. The 25 electron barriers that were calculated at 0.6 eV or less, with 1.5 eV or more for holes, were 0.5 eV too low on average. About a fifth of the library was added after this comparison: most of its magnets, ordered alloys and semimetals, every crystal of over 24 atoms, and those with Pr, Nd or a noble gas. Eleven electron barriers with those metals, seven of them Cr's, were then 0.77 eV off, or 0.43 without Cr on BN, which was 2.2 eV too low. Three more were stopped unfinished.", "properties": {"electron barrier": {"bar": "missed, with an error in a change of substrate of 0.63 eV, against a bar of 0.40 and 1.31 for predicting no change", "least_change_taken_as_resolved": "0.65 eV"}, "hole barrier": {"bar": "missed, with an error in a change of substrate of 0.80 eV, against a bar of 0.40 and 1.71 for predicting no change", "least_change_taken_as_resolved": "0.8 eV"}}, "failed": {"a barrier's change between two metals on one substrate": "an error of 0.44 eV, against a bar of 0.40 and 0.38 for predicting no change", "work of separation": "an error in a change of 1.04 J/m², against a bar of 0.45 and 0.54 for predicting no change"}}, "known_limit": "Against measurements of liquid metals on crystals with a gap, this method's works of separation did worse than predicting no change. They are those of ideal, clean faces, and can be many times the measured ones, above all on diamond, SiC and nitrides.", "warnings": ["r²SCAN makes chromium's moments several times too large, and its real order is a spin-density wave, so these values needn't be real chromium's.", "Chromium's calculated lattice constant is 2.3% over the measured one, so the strains aren't real chromium's.", "Nothing tests how far the two crystals would react in time, or whether this interface could be grown. Other faces, endings or oxygen contents can give very different values."], "caution": "Some of these results are doubtful; see the notes after them.", "substrate": {"formula": "Te", "space_group": "P3_121", "lattice_lengths_A": [4.467, 4.467, 5.95], "face": "(10-10)", "cells_in_the_ending": 1, "outer_planes_before_relaxing": "Te, Te at 1.0 Å, Te at 2.1 Å", "hse06_gap_eV": 0.41, "r2scan_rvv10_gap_without_spin_orbit_coupling_eV": 0.34, "spin_orbit_coupling_included": true, "bare_ionisation_energy_eV": 4.7, "bare_electron_affinity_eV": 4.29}, "film": {"formula": "Cr", "space_group": "Im-3m", "lattice_lengths_A": [2.951, 2.951, 2.951], "face": "(100)", "cells_in_the_ending": 1, "outer_planes_before_relaxing": "Cr, Cr at 1.5 Å, Cr at 3.0 Å", "space_group_note": "The group is that without the spins. The cell was relaxed in a magnetic order of lower symmetry.", "note": "The lattice lengths are the unstrained crystal's, and the bare levels the strained film's.", "bare_work_function_eV": 3.83}, "fit": "6 cells of Cr(100) on 2 of Te(10-10), with [010] along [0001], in 53.2 Å² and 84 atoms; the film is strained by +0.9% and +0.8% in the plane and −1.0% along its normal", "values": {"electron_barrier_eV": 0.23, "hole_barrier_eV": 0.18, "work_of_separation_J_per_m2": 2.17, "shortest_distance_across_A": 2.64, "interface_dipole_eV": -0.69}, "standard_errors": {}, "definitions": {"electron_barrier_eV": "The substrate's conduction edge less the Fermi level.", "hole_barrier_eV": "The Fermi level less the substrate's valence edge.", "work_of_separation_J_per_m2": "The energy to part the interface into two relaxed slabs, with the film still strained.", "shortest_distance_across_A": "The shortest distance between an atom of the substrate and one of the film.", "interface_dipole_eV": "How far joining raises the film's levels against the substrate's, from where a common vacuum level puts them."}, "search": ["the learned potential PET-MAD, with D3's dispersion, relaxed 32 placings, and has a work of separation of 3.26 J/m² for this one", "Te ends, before relaxing and in one cell of its face, in Te, Te at 1.0 Å, Te at 2.1 Å", "Cr ends, before relaxing and in one cell of its face, in Cr, Cr at 1.5 Å, Cr at 3.0 Å", "the potential has no spin, and was given V in place of Cr", "in the search, magnetic Cr kept its bulk's structure throughout"], "other_endings": [], "bonding": "shortest distance across 2.64 Å (Cr–Te, the film's atom first); contacts within 1.17 times their covalent radii and 0.7 Å of both atoms' shortest: Cr–Te 33.9 per nm² at 2.64–3.24 Å", "magnetism": ["bulk Cr is antiferromagnetic, with 2.7 µB on Cr, which came lowest from 3 collinear starts in VASP's r²SCAN before it was relaxed, by 293 meV for each magnetic atom; longer and non-collinear orders weren't tried, and the real crystal's may differ", "in our DFT code's spheres, which differ from VASP's, its magnetic atoms nearest the interface have 2.8 to 3.0 µB on Cr, against 3.3 µB on Cr at the bare face; inside the slab they have 2.6 µB on Cr", "Cr's cells are counted as magnetic ones, and its slab's moments needn't cancel", "with spins started as in the bulk, the joined cell has −3.4 µB, and its parts 0.0"], "moments_of_the_structures_atoms_bohr_magnetons": [-0.0, -0.0, -0.0, -0.0, -0.0, -0.0, -0.0, -0.0, -0.0, -0.0, -0.0, -0.0, -0.0, -0.01, -0.01, -0.01, -0.13, -0.15, -0.0, -0.0, -0.0, -0.0, -0.0, 0.0, -0.0, -0.0, -0.0, -0.0, -0.0, 0.0, -0.0, -0.0, -0.0, -0.01, -0.16, -0.16, -3.31, 2.68, -2.52, 2.57, -2.61, 2.58, -2.74, 2.97, -3.3, 2.68, -2.51, 2.57, -2.57, 2.57, -2.64, 2.96, -3.3, 2.68, -2.49, 2.57, -2.52, 2.59, -2.45, 2.79, -3.31, 2.68, -2.52, 2.57, -2.6, 2.59, -2.72, 2.97, -3.31, 2.68, -2.51, 2.57, -2.56, 2.57, -2.5, 2.93, -3.3, 2.68, -2.51, 2.57, -2.58, 2.59, -2.65, 2.78], "structure": {"cell_A": [[0.0, 5.95, 0.0], [-8.933, 0.0, 0.0], [0.0, 0.0, 48.0]], "symbols": "Te Te Te Te Te Te Te Te Te Te Te Te Te Te Te Te Te Te Te Te Te Te Te Te Te Te Te Te Te Te Te Te Te Te Te Te Cr Cr Cr Cr Cr Cr Cr Cr Cr Cr Cr Cr Cr Cr Cr Cr Cr Cr Cr Cr Cr Cr Cr Cr Cr Cr Cr Cr Cr Cr Cr Cr Cr Cr Cr Cr Cr Cr Cr Cr Cr Cr Cr Cr Cr Cr Cr Cr", "substrate_atoms": 36, "positions_from_the_learned_potential_A": [[-1.72, 5.84, 7.17], [-3.4, 1.9, 8.09], [-1.65, 3.88, 9.2], [-3.89, 5.94, 11.09], [-1.18, 1.98, 12.11], [-3.87, 3.97, 13.13], [-1.64, 0.0, 14.95], [-3.42, 1.98, 15.98], [-1.64, 3.97, 17.0], [-3.87, 0.0, 18.82], [-1.18, 1.98, 19.84], [-3.87, 3.97, 20.87], [-1.64, 0.0, 22.69], [-3.42, 1.98, 23.71], [-1.24, 4.42, 24.95], [-4.18, 0.82, 26.11], [-1.44, 1.99, 28.92], [-4.11, 4.95, 28.92], [-6.18, 5.84, 7.17], [-7.86, 1.9, 8.09], [-6.12, 3.88, 9.2], [-8.36, 5.94, 11.09], [-5.65, 1.98, 12.11], [-8.34, 3.97, 13.13], [-6.11, 0.0, 14.95], [-7.88, 1.98, 15.98], [-6.11, 3.97, 17.0], [-8.34, 0.0, 18.82], [-5.65, 1.98, 19.84], [-8.34, 3.97, 20.87], [-6.11, 0.0, 22.69], [-7.88, 1.98, 23.71], [-5.64, 4.53, 25.01], [-8.8, 0.78, 26.0], [-6.98, 2.0, 28.85], [-7.48, 4.96, 28.84], [-7.23, 1.99, 40.83], [-8.72, 0.5, 39.36], [-7.23, 1.99, 37.9], [-8.72, 0.5, 36.44], [-7.23, 1.99, 34.98], [-8.72, 0.5, 33.52], [-7.23, 1.99, 32.06], [-8.72, 0.5, 30.6], [-4.25, 1.99, 40.83], [-5.74, 0.5, 39.36], [-4.25, 1.99, 37.9], [-5.74, 0.5, 36.44], [-4.25, 1.99, 34.98], [-5.74, 0.5, 33.52], [-4.25, 1.99, 32.06], [-5.74, 0.5, 30.6], [-1.28, 1.99, 40.83], [-2.77, 0.5, 39.36], [-1.28, 1.99, 37.9], [-2.77, 0.5, 36.44], [-1.28, 1.99, 34.98], [-2.77, 0.5, 33.52], [-1.28, 1.99, 32.06], [-2.77, 0.5, 30.6], [-7.23, 4.96, 40.83], [-8.72, 3.47, 39.36], [-7.23, 4.96, 37.9], [-8.72, 3.47, 36.44], [-7.23, 4.96, 34.98], [-8.72, 3.47, 33.52], [-7.23, 4.96, 32.06], [-8.72, 3.47, 30.6], [-4.25, 4.96, 40.83], [-5.74, 3.47, 39.36], [-4.25, 4.96, 37.9], [-5.74, 3.47, 36.44], [-4.25, 4.96, 34.98], [-5.74, 3.47, 33.52], [-4.25, 4.96, 32.06], [-5.74, 3.47, 30.6], [-1.28, 4.96, 40.83], [-2.77, 3.47, 39.36], [-1.28, 4.96, 37.9], [-2.77, 3.47, 36.44], [-1.28, 4.96, 34.98], [-2.77, 3.47, 33.52], [-1.28, 4.96, 32.06], [-2.77, 3.47, 30.6]], "relaxed_positions_A": [[-1.72, 5.84, 7.17], [-3.4, 1.9, 8.09], [-1.65, 3.88, 9.2], [-3.89, 5.94, 11.09], [-1.18, 1.98, 12.11], [-3.87, 3.97, 13.13], [-1.64, 0.0, 14.95], [-3.42, 1.98, 15.98], [-1.64, 3.97, 17.0], [-3.87, 0.0, 18.82], [-1.18, 1.98, 19.84], [-3.87, 3.97, 20.87], [-1.64, 0.0, 22.69], [-3.42, 1.98, 23.71], [-1.24, 4.39, 24.89], [-4.1, 0.8, 26.07], [-1.46, 1.94, 29.09], [-3.98, 4.91, 29.03], [-6.18, 5.84, 7.17], [-7.86, 1.9, 8.09], [-6.12, 3.88, 9.2], [-8.36, 5.94, 11.09], [-5.65, 1.98, 12.11], [-8.34, 3.97, 13.13], [-6.11, 0.0, 14.95], [-7.88, 1.98, 15.98], [-6.11, 3.97, 17.0], [-8.34, 0.0, 18.82], [-5.65, 1.98, 19.84], [-8.34, 3.97, 20.87], [-6.11, 0.0, 22.69], [-7.88, 1.98, 23.71], [-5.65, 4.53, 24.97], [-8.69, 0.72, 25.96], [-6.85, 1.97, 28.78], [-7.46, 4.92, 28.76], [-7.19, 1.95, 41.07], [-8.68, 0.46, 39.6], [-7.19, 1.95, 38.14], [-8.68, 0.46, 36.68], [-7.19, 1.95, 35.21], [-8.68, 0.46, 33.71], [-7.2, 1.95, 32.25], [-8.63, 0.47, 30.68], [-4.22, 1.95, 41.07], [-5.7, 0.46, 39.6], [-4.22, 1.95, 38.14], [-5.7, 0.46, 36.68], [-4.21, 1.95, 35.2], [-5.7, 0.46, 33.72], [-4.22, 1.94, 32.24], [-5.72, 0.43, 30.7], [-1.24, 1.95, 41.07], [-2.73, 0.46, 39.6], [-1.24, 1.95, 38.14], [-2.73, 0.46, 36.68], [-1.24, 1.95, 35.19], [-2.72, 0.46, 33.73], [-1.22, 1.95, 32.21], [-2.74, 0.44, 30.84], [-7.19, 4.92, 41.07], [-8.68, 3.44, 39.6], [-7.19, 4.92, 38.14], [-8.68, 3.44, 36.68], [-7.19, 4.92, 35.2], [-8.68, 3.43, 33.71], [-7.18, 4.92, 32.25], [-8.64, 3.42, 30.68], [-4.22, 4.92, 41.07], [-5.7, 3.44, 39.6], [-4.22, 4.92, 38.14], [-5.7, 3.44, 36.68], [-4.21, 4.92, 35.2], [-5.7, 3.43, 33.72], [-4.23, 4.92, 32.25], [-5.71, 3.45, 30.71], [-1.24, 4.92, 41.07], [-2.73, 3.44, 39.6], [-1.24, 4.92, 38.14], [-2.73, 3.44, 36.68], [-1.23, 4.92, 35.2], [-2.72, 3.43, 33.73], [-1.22, 4.92, 32.23], [-2.73, 3.44, 30.85]], "largest_force_eV_per_A": 0.077}, "notes_on_the_results": {"warnings": ["The joined cell has rearranged, moving an atom of Te in Te by 1.7 Å, and another search could end elsewhere.", "The crystals have begun to react or mix, and the values include that. These atoms have lost at least half of their shortest bonds to their own crystal, and are bonded to the other: 1 Te of Te (from Te to Cr)."]}, "run_times": ["structure search with the learned potential PET-MAD and D3 (84 atoms): 97 s on 16 vCPUs (AMD EPYC).", "r²SCAN+rVV10 potentials and edges of a bulk crystal in our DFT code (3 atoms): 4 s on 16 vCPUs (AMD EPYC).", "HSE06 band edges of a bulk crystal in our DFT code (3 atoms): 7 s on 16 vCPUs (AMD EPYC).", "r²SCAN+rVV10 relaxation of a slab in our DFT code, 3 runs (36 to 84 atoms): 44 to 1,551 s each on 16 vCPUs (AMD EPYC, Intel Xeon).", "r²SCAN+rVV10 single point of a slab in our DFT code (84 atoms): 368 s on 60 vCPUs (Intel Xeon).", "r²SCAN+rVV10 single point of a slab in our DFT code, 2 runs (36 to 48 atoms): 39 to 53 s each on 16 vCPUs (AMD EPYC)."]}